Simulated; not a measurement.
{"formula": "Hf3TaAl2C2", "space_group": "P3m1", "property": "Bader charges", "method": {"name": "r²SCAN, with Bader's analysis of the density", "program": "our DFT code", "known_error": "In our tests on over 100 crystals, our DFT code's and VASP's mean charges of an element differed by 0.01 e in the median, and by about 0.3 e at most, in perchlorates, where our DFT code's match a calculation with all the electrons."}, "notes": ["Sites are numbered by element in the order of the structure's list, and are given only where an element's atoms differ by 0.05 e or more.", "A Bader charge is not an oxidation state: in a salt it's usually smaller, and in an alloy it also counts how the atoms share the space.", "Our own script averages the atoms' charges, and gives any maximum of the density on a bond between two like atoms of a non-metal or metalloid to those atoms.", "Electrons between the atoms, as in an electride, count as an atom's unless the density has a maximum there.", "The values leave out spin–orbit coupling."], "values": {"mean_charges_e": {"Hf": 1.54, "Ta": 1.07, "Al": -0.69, "C": -2.16}, "charges_of_unlike_sites_e": {"Al1": -0.49, "Al2": -0.88, "C1": -2.21, "C2": -2.12}, "mean_basin_volumes_Å3": {"Hf": 14.0, "Ta": 15.9, "Al": 21.7, "C": 12.8}}, "structure": {"cell": {"a": 3.205, "c": 14.269}, "sites": [["Hf", "1a", 0, 0, 0], ["Hf", "1a", 0, 0, 0.3291], ["Hf", "1b", "1/3", "2/3", 0.5076], ["Ta", "1b", "1/3", "2/3", 0.8253], ["Al", "1a", 0, 0, 0.671], ["Al", "1b", "1/3", "2/3", 0.1645], ["C", "1c", "2/3", "1/3", 0.4177], ["C", "1c", "2/3", "1/3", 0.9095]], "relaxed_in": "r²SCAN", "starting_structure": "a calculated one, made by putting other elements into a structure from the Materials Project or the Crystallography Open Database and relaxing it with the learned potential PET-OMat"}, "ground_state": {"method": "r²SCAN", "program": "our DFT code", "energy_above_hull_meV_per_atom": 38, "magnetic_order": "none"}, "run_times": {"this_property": ["Our DFT code, r²SCAN single point with Bader charges (8 atoms, 900 k-points): 42 s on 4 vCPUs (AMD EPYC)."]}}